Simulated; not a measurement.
{"formula": "Mg2VN3", "space_group": "Cmc2_1", "property": "point defect", "of": {"defect": "interstitial Mg"}, "method": {"name": "r²SCAN supercell at one k-point, searched from several starting structures in PBEsol, corrected for its size, and set against HSE06's band edges", "program": "VASP 6.6.1, with our DFT code for the band edges and the permittivity, and pydefect 0.10.1 for the correction"}, "notes": ["Charges from +2 to 0 were calculated, in a supercell of 72 atoms whose images lie 9.8 Å apart. There, at one mean-value k-point, away from Γ, VASP relaxed six defect structures with PBEsol, and then, with r²SCAN, the best at each charge that the defect held. A relaxation stops, often at its first step in the second functional, once it is predicted to gain under 4 meV more in the first or 8 meV in the second, and that gain is counted. One that runs out of steps may have up to 50 meV left. The size correction (after Kumagai and Oba) uses a static permittivity of 10.4 to 14.4 by axis.", "Only its likeliest places were calculated, so a lower one may have been missed. Only the nearest neighbours are listed, so longer bonds may be left out. HSE06 often makes so wide a gap too narrow, by a few tenths of an eV or, in the widest, by over 2 eV, so levels may lie further from one edge or both than is given, and one just inside the true gap may be missed. The edges' error also passes into the formation energies of charged states, and of those with a shallow or localised carrier.", "The remaining notes are on the crystal's structure and ground state.", "The gap in r²SCAN is typically 20 to 30% too narrow, by our tests."], "caution": "Some of these results are doubtful; see the notes after them.", "structure": {"cell": {"a": 9.849, "b": 5.788, "c": 5.05}, "sites": [["Mg", "8b", 0.1648, 0.1661, 0], ["V", "4a", 0, 0.3361, 0.4943], ["N", "4a", 0, 0.3641, 0.1296], ["N", "8b", 0.1484, 0.1839, 0.5824]], "relaxed_in": "r²SCAN", "starting_structure": "a calculated one from the Materials Project"}, "values": {"host_band_gap_eV": 3.06, "stable_charges": [2, 1, 0], "further_charges_may_be_stable": true, "transition_levels": [{"charges": "+2/+1", "above_valence_band_eV": 2.1, "below_conduction_band_eV": 0.96}, {"charges": "+1/0", "above_valence_band_eV": null, "below_conduction_band_eV": null}], "formation_energy_with_fermi_level_at_valence_band_top_eV": {"+2": -1.89, "+1": 0.21, "0": null}, "formation_energy_with_fermi_level_in_mid_gap_eV": 1.17, "growth_for_these_energies": {"favours_the_defect": "most", "chemical_potentials_from_elements_at_0_K_eV": {"Mg": -0.36}, "in_equilibrium_with": ["solid Mg₃N₂ from the Materials Project", "solid VN from the Materials Project"]}, "opposite_growth": {"chemical_potentials_from_elements_at_0_K_eV": {"Mg": -1.1}, "in_equilibrium_with": ["N₂ gas at 1000 K and 1 bar", "solid VN from the Materials Project"], "adds_to_formation_energy_eV": 0.74}, "unpaired_electrons": {"+2": 0, "+1": 1}, "capture_of_a_carrier": {"charge_before": 1, "captures": "hole", "zero_phonon_line_eV": 2.1, "relaxation_energy_eV": 0.38, "mean_phonon_energy_meV": 90, "huang_rhys_factor": 4.2, "classical_barrier_to_nonradiative_capture_eV": 1.92, "emission_peak_if_radiative_eV": 1.72, "emission_width_at_300_K_eV": 0.45}}, "ground_state": {"method": "r²SCAN", "program": "our DFT code", "energy_above_hull_meV_per_atom": 0, "magnetic_order": "none"}, "notes_on_the_results": {"notes": ["Aligned by the mean electrostatic potential, HSE06's valence-band top lies 0.51 eV below r²SCAN's, and its conduction-band bottom 0.38 eV above r²SCAN's, whose gap is 2.17 eV with the supercell's settings. Unless it is said below, a deep level stays put while those edges move, so its depth changes by that edge's shift.", "The level (+1/0) isn't given: a further electron may well be held like the one before it, but this method can't show how deeply. It isn't known whether the defect can turn negative.", "At a charge of +2, it has 6 N at 2.07 to 2.34 Å and 1 V at 2.42 Å. At a charge of +1, with one unpaired electron and 53% of the atoms' spin on one V, it has 6 N at 2.07 to 2.38 Å, 1 V at 2.44 Å and 2 Mg at 2.51 Å.", "From its element at 0 K, whatever else that would form, it costs 0.36 eV less.", "At a charge of +1 the defect can capture a hole from the valence-band top, which frees 2.10 eV. The atoms then move, by 0.8 amu^½ Å in mass-weighted distance, and give 0.38 eV to phonons, so the emission peaks at 1.72 eV. Of that relaxation, 0.16 eV is the correction for the cell's size, mostly for the ions' polarisation beyond it. The motion and its forces are only those within the cell. By the forces that set off that motion, the phonons' mean energy is 90 meV, and so the Huang–Rhys factor is 4.2. That makes the band 0.44 eV wide at half its height in the cold, and 0.45 eV at 300 K. The two states' parabolas cross 1.9 eV up, which is the classical barrier to capture without light. Any error in HSE06's gap passes into these energies. Stiff modes rule the phonons' mean energy, so the Huang–Rhys factor is a lower bound. In our tests in GaN, this method's emission peaks were 0.15 to 0.9 eV too low.", "These further numbers aren't settled. By r²SCAN's own states, at +2, +1 and 0, (+1/0) lies 0.38 eV inside the conduction band. A carrier in a wide orbital is counted from its band edge there, and moves with it from r²SCAN to HSE06. The energy of so spread an electron depends on the cell. At its one k-point, the perfect crystal's lowest empty level lies 0.12 eV above the conduction-band bottom.", "These numbers aren't settled, and are only for information. With the Fermi level at the valence-band top, the formation energy came out at 3.15 eV or less at a charge of 0. A bound isn't a run's energy, but that of the next charge with a weakly bound carrier added.", "N₂ is taken as no richer than at 1000 K and 1 bar, and all else is at 0 K. With the Fermi level less than 0.94 eV above the valence-band top its energy is below zero, so it would form until it had pushed the Fermi level back."], "on_the_method": {"known_error": "This sort of defect wasn't checked systematically, but donors' levels deeper than 0.1 eV were 0.4 eV from measured ones on average, and anion vacancies' 0.6 eV; formation energies were 0.5 eV off for Schottky and Frenkel pairs, nearly all in halides, and a like calculation of neutral oxygen vacancies was 0.8 eV off."}}, "run_times": {"this_property": ["Our DFT code, r²SCAN single point (12 atoms, 72 k-points): 5 s on 4 vCPUs (Intel Xeon 6975P-C).", "Our DFT code, HSE06 single point with band energies (12 atoms, 64 k-points, bands at 4 k-points): 47 s on 16 vCPUs (Intel Xeon).", "Our DFT code, r²SCAN single point with band energies (12 atoms, 126 k-points, bands at 4 k-points): 15 s on 4 vCPUs (Intel Xeon).", "Our DFT code, r²SCAN DFPT Γ-point phonons, permittivity and Born charges with their ground state (12 atoms, 96 k-points, further k-points of its own for the field's response): 87 s on 4 vCPUs (Intel Xeon Platinum 8175M).", "pydefect, finite-size charge corrections, 8 runs: 2 to 3 s each on 4 vCPUs (AMD EPYC), summing to 17 s.", "Its runs, timed or not, include those on the perfect crystal, and any on an element, but not those behind its hull of competing phases."]}}